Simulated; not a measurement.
{"formula": "BaI2", "space_group": "P-62m", "property": "spin–orbit splittings at the band edges", "method": {"name": "r²SCAN with spin–orbit coupling", "program": "dft", "known_error": "In our tests on 11 semiconductors with no atom heavier than tellurium, r²SCAN's split-off energies were typically 5% under the measured ones (in Carrier and Wei, arXiv:cond-mat/0403409), while its gaps are usually too narrow, and its spin splittings have had only one test against measurement (Sakano et al., arXiv:1205.3005)."}, "notes": ["The bands, and so the gap, were made self-consistent with spin–orbit coupling, with no atom moved.", "The remaining notes are on the crystal's structure and ground state.", "The gap of a halide in r²SCAN+rVV10 is typically 25 to 35% too narrow, by our tests.", "With spin–orbit coupling a gap in r²SCAN+rVV10 is usually too narrow, so it needn't be nearer the real one than the gap without."], "structure": {"cell": {"a": 9.151, "c": 5.142}, "sites": [["Ba", "1a", 0, 0, 0], ["Ba", "2d", "1/3", "2/3", 0.5], ["I", "3f", 0.4072, 0, 0], ["I", "3g", 0.7431, 0, 0.5]], "relaxed_in": "r²SCAN+rVV10", "starting_structure": "a calculated one from the Materials Project"}, "values": {"r²SCAN_gap_without_the_coupling_eV": 3.41, "r²SCAN_gap_with_the_coupling_eV": 3.06, "valence_top_at": "Γ", "conduction_bottom_at": "Γ", "valence_spin_splitting_meV": 0, "valence_spin_splitting_coefficient_α_eV_Å": "under 0.05", "conduction_spin_splitting_meV": 0, "conduction_spin_splitting_coefficient_α_eV_Å": "under 0.05"}, "ground_state": {"method": "r²SCAN+rVV10", "program": "dft", "energy_above_hull_meV_per_atom": 0, "magnetic_order": "none"}, "notes_on_the_results": {"notes": ["Without the coupling, the valence edge at Γ has three levels within 11 meV. With it, the second pair of levels there lies 31 meV lower than the first, and the third 928 meV lower. The closest fit to one threefold level has a split-off energy of 912 meV. That doesn't count as a value, since without the coupling another level lies 680 meV lower, and the coupling here may be strong enough to mingle the two.", "Without the coupling, the conduction edge isn't a threefold level that lies clear of the other bands, so it gets no split-off energy.", "Spins at the valence edge: the band's two branches lie within 1 meV of each other. Near Γ they have no splitting that is linear in k, or one with a coefficient under 0.05 eV Å.", "Spins at the conduction edge: the band's two branches lie within 1 meV of each other. Near Γ they have no splitting that is linear in k, or one with a coefficient under 0.05 eV Å."]}, "run_times": {"this_property": ["r²SCAN single point, 2 runs (9 atoms): 14 s (45 k-points) and 18 s (128 k-points) on 4 vCPUs (AMD EPYC).", "r²SCAN single point with band energies, 2 runs (9 atoms, 45 k-points): 15 s (bands at 9 k-points) and 34 s (bands at 45 k-points) on 4 vCPUs (AMD EPYC).", "r²SCAN+SOC single point with band energies (9 atoms, 45 k-points, with a search for the band edges over many further k-points): 38 s on 16 vCPUs (AMD EPYC).", "Together these used 16 vCPU-minutes."]}}